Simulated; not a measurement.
{"what": "The passage of one Cu atom through graphene with a four-atom hole (one C and its three neighbours) whose 6 rim atoms each carry one H.", "series": ["Metals through graphene with a four-atom hole (one C and its three neighbours) whose 6 rim atoms each carry one H (the metal changes)", "Cu through openings in graphene (the opening changes)"], "method": "Plane-wave PAW DFT in our DFT code, with a smooth cutoff about 510 eV, Gaussian smearing of 0.05 eV, a dipole correction and a search for lower electronic states at each minimum and top. Structures, and every value that names no other method, are from r²SCAN+rVV10 on a shifted 2×2 k-mesh, at its own lattice constant. The values of HSE06+rVV10, rev-vdW-DF2, RPBE are single points at those structures, and not their own minima or saddles. HSE06's rVV10 has our DFT code's own fitted damping. RPBE has no dispersion. Each value under energies includes the change that r²SCAN+rVV10 gave on a shifted 4×4 k-mesh. The periodic cell is neutral, with one guest, and the sheet free-standing, with no substrate, metal film or field. Energies are static, with no zero-point or thermal terms, and with collinear spin and no spin–orbit coupling.", "search": "The learned potential PET-MAD-S 1.6 proposed the structures: it dropped the atom on up to ten spots of each face (or of one, where they're alike) and put it at 16 random places in the sheet, all within 3.0 Å of the defect's middle, and relaxed 3 ways through, of which 2 had their minima relaxed in DFT. The minima and tops given here were then relaxed in r²SCAN+rVV10, with every atom free and the cell fixed, the tops by a climbing elastic band. The atom was also dropped into the widest channel in r²SCAN+rVV10 itself. The path is the lowest over all those hops, which may be joined through copies by symmetry. Hops that looked far lower than the highest weren't climbed. No path was tried on which the atom stays behind in place of one of the sheet's, so a lower route may exist.", "lab_check": "The barriers are unchecked, as we found no measured one for a metal's passage through a known opening. Against related measurements, mostly on supported sheets or bulk crystals, r²SCAN+rVV10 missed two of our marks. Taking a top under the free atom's energy plus 0.3 eV as passable, it gave 4 of 5 reported outcomes (3 of them inferred with DFT's help), but not the only one that was blocked, Au at bilayer silica. For K on graphene it gave a binding 46% (0.46 eV) stronger, and a height just over 7% lower, than those on graphite, against marks of 25% and 7%. It met our marks on 6 bond lengths in graphene's holes (1.2% off on average; 4 are EXAFS fits of N-doped carbon powders) and on adatoms' sites and magnetism (5 of 6 right, but not Co's site).", "known_errors": "The search can miss a lower path or minimum. A second one, with other random starts and twice the effort, moved 5 of 58 random cases' barriers by over 0.1 eV: one down by 0.4 eV (53%), and four up by 8 to 14%. Another learned potential led DFT to a barrier over 0.1 eV lower in 2 of 27 (by 4 to 5%), and to such a deeper minimum in 1 of 28 (by 7% of its binding). Cells about twice as large moved 10 barriers by 0.05 eV on average (1.5% of their mean, but 45% of the smallest), and their binding energies by up to 7%, though the cases that depend most on the k-mesh weren't among them. In 4 cases VASP, on the same structures, differed by up to 0.02 eV in the barrier (at most 8%) and up to 0.13 eV in the binding energy (29% of that one).", "definitions": "A minimum counts if the guest has pulled none of the sheet's atoms from its place and lies within 3.8 Å of the defect's axis, or else only where no other was found. A landing is the lowest such one that an atom dropped from that side relaxed into, which can lie within the sheet, or at which the proposed paths stopped at over 0.5 Å from the middle on that side, if the way from there has the same top. A barrier is the path's top over that landing, so it leaves out the energy to get away again afterwards. The binding energy is the free atom's and the empty sheet's, less that of the deepest minimum that counts, which needn't lie on the path. A height is over the sheet's middle plane, as that lies about the atom. The solid metal is fcc Cu.", "empty_sheet": {"cell": "C68H6", "unstrained_lattice_constant_A": 2.455, "faces_are_alike": true, "widest_straight_channel_radius_to_the_nuclei_A": 1.66, "buckling_A": 1.85, "cell_moment_muB": {"r²SCAN+rVV10": 2.0, "HSE06+rVV10": 2.0, "rev-vdW-DF2": 2.0, "RPBE": 2.0}, "work_function_of_the_upper_face_eV": 4.23, "about": "This is the lowest form that was found from starts near the plain cut. One whose atoms have hopped to other sites could be lower.", "largest_move_as_the_opening_relaxed_A": 1.59}, "free_atom_moment_muB": {"r²SCAN+rVV10": 1.0, "HSE06+rVV10": 1.0, "rev-vdW-DF2": 1.0, "RPBE": 1.0}, "energies": {"barrier_from_above_eV": {"r²SCAN+rVV10": 0.99, "HSE06+rVV10": 1.0, "rev-vdW-DF2": 0.99, "RPBE": 0.97}, "binding_energy_eV": {"r²SCAN+rVV10": 1.67, "HSE06+rVV10": 1.33, "rev-vdW-DF2": 1.47, "RPBE": 0.89}, "top_over_the_free_atom_eV": {"r²SCAN+rVV10": -0.68, "HSE06+rVV10": -0.33, "rev-vdW-DF2": -0.48, "RPBE": 0.08}, "deepest_minimum_over_the_solid_metal_eV": {"r²SCAN+rVV10": 2.47}, "top_over_the_solid_metal_eV": {"r²SCAN+rVV10": 3.45}, "deepest_minimum_over_an_adatom_on_the_perfect_sheet_eV": {"r²SCAN+rVV10": -1.04, "HSE06+rVV10": -1.08, "rev-vdW-DF2": -1.08, "RPBE": -0.99}, "top_over_an_adatom_on_the_perfect_sheet_eV": {"r²SCAN+rVV10": -0.06, "HSE06+rVV10": -0.08, "rev-vdW-DF2": -0.1, "RPBE": -0.02}}, "agreement": {"barrier_from_above": "The 4 functionals span 0.03 eV (3% of r²SCAN+rVV10's value), and agree on the sign.", "binding_energy": "The 4 functionals span 0.78 eV (47% of r²SCAN+rVV10's value), and agree on the sign.", "top_over_the_free_atom": "The 4 functionals span 0.76 eV (112% of r²SCAN+rVV10's value), and differ in sign."}, "rates": {"about": "log₁₀ of the passages a second of an atom at the upper landing, by Arrhenius's law with an assumed, and not calculated, attempt frequency of 10¹³ per second. It leaves out getting away on the far side, and the atom's leaving by easier ways.", "at_100_C": {"r²SCAN+rVV10": -0.4, "HSE06+rVV10": -0.5, "rev-vdW-DF2": -0.4, "RPBE": -0.1, "spread_in_decades": 0.4}, "at_400_C": {"r²SCAN+rVV10": 5.6, "HSE06+rVV10": 5.5, "rev-vdW-DF2": 5.6, "RPBE": 5.7, "spread_in_decades": 0.2}}, "landing_from_above": {"height_A": 1.05, "nearest_neighbours_A": {"C": [1.98, 1.99]}, "guest_hirshfeld_moment_muB": 0.04, "guest_bader_charge_e": 0.5, "largest_move_of_a_sheet_atom_A": 1.88, "cell_moment_muB": {"r²SCAN+rVV10": 1.0, "HSE06+rVV10": 1.0, "rev-vdW-DF2": 0.94, "RPBE": 0.98}, "work_function_of_the_upper_face_eV": 4.02}, "top_of_the_path": {"height_A": -0.62, "nearest_neighbours_A": {"H": [1.82], "C": [2.03, 2.27]}, "guest_hirshfeld_moment_muB": 0.03, "guest_bader_charge_e": 0.59, "largest_move_of_a_sheet_atom_A": 0.94, "cell_moment_muB": {"r²SCAN+rVV10": 1.0, "HSE06+rVV10": 1.0, "rev-vdW-DF2": 0.97, "RPBE": 1.0}, "work_function_of_the_upper_face_eV": 4.12, "energy_of_bending_the_sheet_alone_eV": 0.89}, "path": {"about": "From above to below, in r²SCAN+rVV10, without the finer mesh. Energies count from the landing from above, and the images' include the smearing's entropy.", "steps": [{"minimum_eV": 0.0, "height_A": 1.05, "nearest_neighbours_A": {"C": [1.98, 1.99]}}, {"hop": "climbed", "top_eV": 1.0, "images_height_A": [1.05, 0.96, 0.59, 0.77, 0.69, -0.21, -0.96], "images_eV": [0.0, 0.36, 1.0, 0.62, 0.61, 0.7, 0.57], "images_cell_moment_muB": [1.0, 1.0, 1.0, 1.0, 1.0, 1.0, 1.0], "its_dips_relaxed": [{"minimum_eV": 0.57, "height_A": 0.96, "nearest_neighbours_A": {"C": [1.93, 1.99]}}]}, {"minimum_eV": 0.57, "height_A": -0.96, "nearest_neighbours_A": {"C": [1.93, 1.99]}}, {"hop": "climbed", "top_eV": 1.0, "images_height_A": [-0.96, -0.59, -0.62, -1.01, -1.05], "images_eV": [0.57, 0.67, 1.0, 0.44, 0.02], "images_cell_moment_muB": [1.0, 1.0, 1.0, 1.0, 1.0]}, {"minimum_eV": 0.0, "height_A": -1.05, "nearest_neighbours_A": {"C": [1.98, 1.99]}}], "crosses_this_far_from_the_axis_A": 1.0, "higher_paths_tops_eV": [1.15]}, "structures": {"about": "Cartesian positions in Å, from r²SCAN+rVV10, of the guest and of 24 of the sheet's atoms about its way.", "cell": [[14.728, 0.0, 0.0], [-7.364, 12.755, 0.0], [0.0, 0.0, 14.0]], "empty": ["C -1.37 2.21 0.92", "C -1.26 3.55 0.54", "C 1.23 -2.29 -0.92", "C 2.45 -2.87 -0.54", "C 2.52 0.05 -0.02", "C 3.68 -0.70 -0.20", "C 1.30 2.16 0.02", "C 2.51 1.45 0.00", "C -0.01 4.25 0.35", "C 1.24 3.54 0.20", "C -3.67 -0.69 0.25", "C -3.65 -2.11 0.00", "C -2.43 -2.83 -0.25", "C -2.55 0.05 0.67", "C -3.72 2.15 0.33", "C -2.54 1.46 0.68", "C -1.23 -2.23 -0.67", "C -0.01 -2.93 -0.68", "H -1.23 -1.19 -0.97", "H -1.65 -0.47 0.97", "H -0.54 1.70 1.38", "H 0.41 1.59 -0.18", "H 1.58 -0.44 0.17", "H 1.20 -1.31 -1.38"], "landing_from_above": ["Cu 1.24 -0.75 0.47", "C -1.31 2.17 0.71", "C -1.24 3.54 0.39", "C 1.17 -2.27 -0.81", "C 2.46 -2.88 -0.56", "C 2.54 0.12 -0.76", "C 3.72 -0.69 -0.53", "C 1.33 2.24 -0.46", "C 2.52 1.52 -0.43", "C 0.00 4.25 0.19", "C 1.24 3.56 -0.02", "C -3.68 -0.70 0.34", "C -3.67 -2.12 0.13", "C -2.46 -2.86 -0.09", "C -2.53 0.04 0.67", "C -3.72 2.15 0.38", "C -2.51 1.45 0.62", "C -1.27 -2.27 -0.54", "C -0.06 -2.95 -0.50", "H -1.28 -1.25 -0.90", "H -1.62 -0.47 0.93", "H -0.41 1.64 0.98", "H 0.44 1.73 -0.82", "H 1.94 -0.10 -1.64", "H 1.08 -1.62 -1.68"], "top_of_the_path": ["Cu -1.05 0.14 -0.22", "C -1.41 2.16 0.95", "C -1.25 3.53 0.54", "C 1.25 -2.23 -0.80", "C 2.47 -2.85 -0.48", "C 2.59 0.04 0.28", "C 3.71 -0.70 -0.10", "C 1.40 2.14 0.50", "C 2.58 1.43 0.26", "C 0.00 4.22 0.44", "C 1.27 3.52 0.39", "C -3.75 -0.70 0.34", "C -3.68 -2.11 0.06", "C -2.44 -2.79 -0.18", "C -2.71 0.04 0.94", "C -3.74 2.14 0.23", "C -2.62 1.45 0.75", "C -1.22 -2.14 -0.58", "C 0.01 -2.85 -0.59", "H -1.31 -1.29 -1.31", "H -1.98 -0.48 1.56", "H -0.74 1.77 1.70", "H 0.57 1.51 0.75", "H 1.69 -0.46 0.60", "H 1.24 -1.20 -1.14"]}, "run_times": ["relaxation with r²SCAN+rVV10 in our DFT code (2 atoms): 4 s on 8 vCPUs (AMD EPYC).", "starting structures, relaxed by the learned potential PET-MAD-S 1.6 (74 atoms): 132 s on 4 vCPUs (AMD EPYC).", "r²SCAN+rVV10 relaxations in our DFT code, with searches for lower electronic states, 22 runs (74 to 75 atoms): 142 to 377 s each on 16 vCPUs (AMD EPYC).", "a search for resting places and paths, by the learned potential PET-MAD-S 1.6 (75 atoms): 450 s on 8 vCPUs (Intel Xeon).", "r²SCAN+rVV10 climbing elastic band in our DFT code, with a search for lower electronic states at its top, 4 runs (75 atoms): 741 to 1,135 s each on 16 vCPUs (AMD EPYC).", "single points in our DFT code, with searches for lower electronic states, by r²SCAN+rVV10, rev-vdW-DF2, RPBE, 4 runs (1 to 75 atoms): 37 to 436 s each on 16 vCPUs (AMD EPYC).", "HSE06+rVV10 single point in our DFT code, started from r²SCAN+rVV10's, with searches for lower electronic states, 4 runs (1 to 75 atoms): 18 to 47 s each on one H200.", "single points in our DFT code, with searches for lower electronic states, by r²SCAN+rVV10 (74 atoms): 113 s on 16 vCPUs (AMD EPYC).", "r²SCAN+rVV10 relaxation of the solid metal in our DFT code (1 atoms): 9 s on 8 vCPUs (AMD EPYC)."]}